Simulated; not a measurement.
{"formula": "Fe4Ti2O9", "space_group": "P-1", "property": "band gap and magnetic moments under pressure", "method": {"name": "r²SCAN+U (U = 2.5 eV on Fe and 1.4 eV on Ti), from cells of slightly less and more volume with the shape and atoms relaxed, at 0 K", "program": "dft", "known_error": "In our tests of r²SCAN on nine mostly stiff crystals without moments, the gap's dE/d ln V was on average 1.0 eV from the measured one and its dE/dP 7 meV per GPa, though a soft crystal's error per GPa can be many times that, and those tests say nothing of a magnet's slopes."}, "notes": ["The remaining notes are on the crystal's structure and ground state.", "In our tests on oxides, the gap in r²SCAN with a U missed measured ones by 0.5 eV on average, and was about as often too wide as too narrow.", "r²SCAN+U can choose the wrong magnetic order, or give one to a crystal that really has none."], "values": {"gap_slope_with_pressure_meV_per_GPa": -10.0, "gap_slope_with_log_volume_eV": 1.91, "least_direct_gap_slope_with_log_volume_eV": 1.64, "log_moment_slope_with_log_volume": 0.08, "hydrostatic_bulk_modulus_GPa": 191}, "structure": {"cell": {"a": 5.083, "b": 5.449, "c": 11.671, "alpha": 97.22, "beta": 102.28, "gamma": 90.05}, "sites": [["Fe", "2i", 0.0527, 0.339, 0.0984], ["Fe", "2i", 0.1148, 0.8315, 0.2357], ["Fe", "2i", 0.2791, 0.9967, 0.575], ["Fe", "2i", 0.3768, 0.6788, 0.7603], ["Ti", "2i", 0.2211, 0.5164, 0.4288], ["Ti", "2i", 0.4581, 0.1619, 0.9023], ["O", "2i", 0.0577, 0.8455, 0.395], ["O", "2i", 0.1189, 0.9181, 0.8303], ["O", "2i", 0.1307, 0.6324, 0.6002], ["O", "2i", 0.2014, 0.6887, 0.0723], ["O", "2i", 0.236, 0.406, 0.8328], ["O", "2i", 0.2979, 0.4848, 0.2784], ["O", "2i", 0.3976, 0.1814, 0.0573], ["O", "2i", 0.4473, 0.2659, 0.4934], ["O", "2i", 0.4686, 0.9891, 0.2587]], "relaxed_in": "r²SCAN+U (U = 2.5 eV on Fe and 1.4 eV on Ti)", "starting_structure": "a calculated one from the Materials Project"}, "ground_state": {"method": "r²SCAN+U", "program": "dft", "energy_above_hull_meV_per_atom": 18, "band_gap_eV": 0.97, "magnetic_order": "ferrimagnetic"}, "notes_on_the_results": {"notes": ["With 2% less and more volume (steps of 0.02 in ln V), and the shape and atoms relaxed, in the same magnetic order, the pressure changes by +4.00 and −3.63 GPa, which is a bulk modulus of 191 GPa. Each 1% of volume changes a by 0.26%, b by 0.35% and c by 0.36%, and the angles too.", "The r²SCAN+U gap changes by −37 meV when squeezed and by +40 meV when stretched, so dE/d ln V is 1.91 eV and dE/dP is −10.0 meV per GPa.", "The least direct gap changes by −31 meV when squeezed and by +34 meV when stretched, so its dE/d ln V is 1.64 eV and its dE/dP is −8.6 meV per GPa.", "The integral of the spin density's size, which is 1.12 μB per atom, changes by −0.17% when squeezed and by +0.16% when stretched, so d ln m/d ln V is 0.08. The net moment doesn't change."]}, "run_times": {"this_property": ["r²SCAN+U relaxation in a fixed cell, 11 runs (30 atoms, 144 k-points, spin-polarised): from 1.7 min (3 steps) to 9.3 min (7 steps) on 16 vCPUs, summing to 42 min.", "r²SCAN+U single point with band energies, 3 runs (30 atoms, 144 k-points, bands at 52 k-points, spin-polarised): 44 s to 4.5 min each on 16 vCPUs, summing to 6.1 min.", "Together these used 13 vCPU-hours."]}}